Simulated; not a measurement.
{"formula": "AuSe", "space_group": "C2/m", "property": "Seebeck coefficient against doping and temperature", "of": {"carriers": "electrons"}, "method": {"name": "Boltzmann equation at a constant relaxation time, on HSE06's bands with spin–orbit coupling, as our own script fitted them to its levels and r²SCAN's", "program": "The DFT code and BoltzTraP2 26.3.1", "known_error": "In our tests on five undoped semimetals at 300 K, it had the wrong sign in two, and missed the measured coefficients by 8 to 79 μV/K, while it gave another, Fe₂VAl, a false gap of about 1 eV. In later tests with the DFT code on ScAs and WSi₂, whose bands overlap by over 1 eV, it had the right signs, and missed their small coefficients by up to 7 μV/K. Our only test on a doped crystal whose bands overlap by over 0.1 eV in r²SCAN was Cu₃SbSe₄, which is really a semiconductor, and there it missed measured coefficients by up to 370 μV/K. Our checks add no k-points between the lines that a note describes, so a value can occasionally be off by several times what they show, above all where many bands cross near an edge, as in a supercell."}, "notes": ["Each mass is that of one parabolic band with as many electrons and the same conductivity or Seebeck coefficient. Those are of the electrons alone, and count the undoped crystal's own among them.", "While one sign of carrier conducts, the coefficient depends on how the relaxation time changes with energy, and not on its length. The second set of values has scattering in proportion to the density of states, which in doped crystals missed measurements by more, nearly always falling short, and sometimes had the wrong sign. Among undoped semimetals it had the measured sign in CoSi, NbP, NbAs, TaAs and ScAs, but on r²SCAN's bands not in Fe₂VAl.", "Doping only moves the Fermi level in the static crystal's bands, which is crude at 10²¹ per cm³. Phonon drag and polarons are left out, and whether the crystal can be so doped or so heated isn't calculated."], "caution": "Some of these results are doubtful; see the notes after them.", "structure": {"cell": {"a": 12.225, "b": 3.725, "c": 8.444, "beta": 102.21}, "sites": [["Au", "4i", 0.037, 0, 0.2963], ["Au", "4i", 0.3501, 0, 0.9879], ["Se", "4i", 0.3253, 0, 0.6936], ["Se", "4i", 0.3988, 0, 0.2824]], "relaxed_in": "r²SCAN+rVV10", "starting_structure": "a measured one from the Crystallography Open Database"}, "values": {"net_doping_per_cm3": [1e+18, 1e+19, 1e+20, 1e+21], "seebeck_coefficient_microvolt_per_K": {"300 K": [-17, -17, -15, -26], "600 K": [-22, -23, -26, -44], "900 K": [-25, -26, -33, -58]}, "seebeck_coefficient_with_scattering_by_density_of_states_microvolt_per_K": {"300 K": [-16, -16, -16, -11], "600 K": [-19, -20, -24, -15], "900 K": [-19, -19, -24, -22]}, "seebeck_coefficient_by_axis_microvolt_per_K": {"best conducting": {"300 K": [-13, -13, -12, -26], "600 K": [-16, -16, -19, -45], "900 K": [-17, -18, -25, -60]}, "second": {"300 K": [-21, -21, -19, -25], "600 K": [-29, -30, -33, -43], "900 K": [-34, -35, -42, -55]}, "third": {"300 K": [null, null, null, null], "600 K": [null, null, null, null], "900 K": [null, null, null, null]}}, "conductivity_over_relaxation_time_1e18_per_ohm_m_s": {"300 K": [37, 37, 40, 83], "600 K": [38, 38, 41, 83], "900 K": [41, 41, 43, 83]}, "conductivity_over_relaxation_time_by_axis_1e18_per_ohm_m_s": {"best conducting": {"300 K": [59, 59, 63, 130], "600 K": [60, 61, 63, 130], "900 K": [64, 64, 66, 130]}, "second": {"300 K": [52, 53, 57, 120], "600 K": [54, 54, 58, 120], "900 K": [58, 58, 62, 120]}, "third": {"300 K": [null, null, null, null], "600 K": [null, null, null, null], "900 K": [null, null, null, null]}}, "undoped_seebeck_coefficient_microvolt_per_K": {"300 K": -17, "600 K": -22, "900 K": -25}, "undoped_seebeck_coefficient_with_scattering_by_density_of_states_microvolt_per_K": {"300 K": -16, "600 K": -19, "900 K": -19}, "undoped_seebeck_coefficient_by_axis_microvolt_per_K": {"best conducting": {"300 K": -13, "600 K": -16, "900 K": -17}, "second": {"300 K": -21, "600 K": -29, "900 K": -34}, "third": {"300 K": null, "600 K": null, "900 K": null}}, "undoped_conductivity_over_relaxation_time_1e18_per_ohm_m_s": {"300 K": 37, "600 K": 38, "900 K": 41}, "undoped_conductivity_over_relaxation_time_by_axis_1e18_per_ohm_m_s": {"best conducting": {"300 K": 59, "600 K": 60, "900 K": 64}, "second": {"300 K": 52, "600 K": 54, "900 K": 58}, "third": {"300 K": null, "600 K": null, "900 K": null}}, "undoped_carriers_of_each_sign_per_cm3": {"300 K": 1.9e+20, "600 K": 2e+20, "900 K": 2.3e+20}, "fermi_level_above_the_conduction_band_bottom_eV": {"300 K": [0.16, 0.16, 0.19, 0.49], "600 K": [0.16, 0.16, 0.19, 0.48], "900 K": [0.16, 0.16, 0.19, 0.48]}, "conductivity_mass_in_electron_masses": {"300 K": [0.25, 0.26, 0.26, 0.34], "600 K": [0.27, 0.27, 0.27, 0.34], "900 K": [0.28, 0.28, 0.29, 0.35]}, "seebeck_mass_in_electron_masses": {"300 K": [0.66, 0.65, 0.6, 0.86], "600 K": [0.62, 0.62, 0.59, 0.77], "900 K": [0.62, 0.62, 0.61, 0.73]}, "highest_power_factor_over_relaxation_time_1e10_W_per_m_K2_s": {"300 K": 5.5, "600 K": 16, "900 K": 28}, "doping_at_that_power_factor_per_cm3": {"300 K": 1e+21, "600 K": 1e+21, "900 K": 1e+21}, "seebeck_coefficient_at_that_power_factor_microvolt_per_K": {"300 K": -26, "600 K": -44, "900 K": -58}, "overlap_of_these_bands_eV": 0.4}, "ground_state": {"method": "r²SCAN+rVV10", "program": "dft", "energy_above_hull_meV_per_atom": 0, "magnetic_order": "none"}, "notes_on_the_results": {"notes": ["The bands are r²SCAN's, corrected by a fit to HSE06's own levels at 39 k-points. Near the edges the fit misses a point that is left out of it by about 4 meV, on average.", "The bands have an overlap of 0.40 eV, against an overlap of 0.61 eV in r²SCAN with spin–orbit coupling. A narrow gap or an overlap can change much with the method, and these results with it. HSE06 was made self-consistent on a thin k-mesh, which can widen a narrow gap by about 0.05 eV.", "Within 0.3 eV of their bottom, the conduction bands have minima at a point near k = (1, 0.3, 0) (2 valleys). Here k is in the reciprocal axes of the conventional cell. Valleys with a barrier of under 15 meV between them count as one. Where two bands cross, the interpolation can make the crossing look like a valley.", "The sums count the calculated bands' states within 1.2 eV of the band edges, with BoltzTraP2's limit on the Fermi function's argument (fd._FD_XMAX) set to 60. For the second set, our script finds the mean squared velocity at each energy in bins of 0.005 meV, on up to eight randomly shifted k-meshes.", "BoltzTraP2 interpolated the bands from 4,428 k-points that symmetry leaves distinct, and misses further points near the edges by about 1 meV. The crystal's lattice planes lie up to 8.3 Å apart, so each k-point near a band edge was put on a line of 16 across the zone, at right angles to those planes. As a check, the sums were repeated with lines of half as many, and with a Fourier series that is smoother from one line to the next, and on a coarser mesh of the interpolated bands, each time with other random shifts. That changes the given tables of Seebeck coefficients and conductivities by 3% or less, with a coefficient's size taken as at least 86 μV/K and at most 500. Any that it changes by over 5%, or doesn't give, is null, as is an axis's coefficient wherever its conductivity is. So is any mass or power factor that rests on one, or itself changes by over 10%, or whose best doping isn't settled. The values along an axis are null wherever it conducts under 2% as well as the best, since the fit's errors of a few meV can exceed the bands' own dispersion along it.", "If the real crystal has a gap, even HSE06 may leave it too narrow or closed, since the structure was relaxed without one, which can move the bonds that set it.", "The undoped crystal's own electrons and holes change the coefficient by 10 μV/K or more up to 10²⁰ per cm³ at 300 K, up to 10²⁰ at 600 K and up to 10²⁰ at 900 K, and the second set's often at heavier doping and lower temperature too. Those values hang on the overlap, and on giving electrons and holes the same relaxation time.", "The undoped values hang on the overlap, and the coefficient above all on the assumption that electrons and holes have the same relaxation time.", "The values without an axis are for grains of all orientations side by side. In so low a symmetry the axes are the conductivity's principal ones, which are found anew at each doping and temperature. It can conduct under 5% as well along the third as it does at best, so the coefficient there is of little use, and a few carriers of the other sign can set it.", "The highest power factor is sought among the dopings of 10¹⁷ to 10²¹ per cm³ that give the coefficient the carriers' own sign, and leave the Fermi level within 0.5 eV of the overlap. At 600 and 900 K it is still rising at one of those limits. At 300, 600 and 900 K its coefficient is under 100 μV/K in size, so the carriers' own conduction of heat would leave a poor thermoelectric."]}, "run_times": {"this_property": ["r²SCAN single point (8 atoms, 60 k-points): 8 s on 4 vCPUs (AMD EPYC).", "r²SCAN single point (8 atoms, 480 k-points): 13 s on 16 vCPUs (AMD EPYC).", "r²SCAN single point with band energies (8 atoms, 240 k-points, bands at 314 k-points): 16 s on 16 vCPUs (AMD EPYC).", "r²SCAN single point with band energies, 2 runs (8 atoms, 240 k-points): 19 s (bands at 30 k-points) and 21 s (bands at 15 k-points) on 4 vCPUs (AMD EPYC).", "r²SCAN+SOC single point with band energies, 12 runs (8 atoms, 375 k-points): from 27 s (bands at 9 k-points) to 57 s (bands at 90 k-points) on 16 vCPUs (AMD EPYC), summing to 7.8 min.", "Gaussian-process model of a hybrid's correction to the bands, 3 runs: 1 to 2 s each on 4 vCPUs (AMD EPYC), summing to 5 s.", "HSE06+SOC single point with band energies, 2 runs (8 atoms, 25 k-points, light settings): 88 s (bands at 12 k-points) and 94 s (bands at 18 k-points) on 16 vCPUs (AMD EPYC).", "r²SCAN+SOC single point with band energies, 35 runs (8 atoms, 375 k-points): from 38 s (bands at 108 k-points) to 4.5 min (bands at 109 k-points) on 16 vCPUs (Intel Xeon), summing to 58 min.", "BoltzTraP2, band interpolation and Boltzmann transport, 4 runs (8 atoms, 6 bands): from 2.1 min to 9.1 min (both of those: 4,428 irreducible k-points) on 16 vCPUs, summing to 20 min.", "BoltzTraP2, band interpolation and search for valleys (8 atoms, 6 bands, 651 irreducible k-points): 40 s on 4 vCPUs (AMD EPYC).", "Together these used 24 vCPU-hours."]}}